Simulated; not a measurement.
{"formula": "AgCuGaF6", "space_group": "C2/c", "property": "magnetic ordering temperature, exchange couplings and magnons", "method": {"name": "r²SCAN+U (U = 3 eV on Cu) fit to collinear orders' energies, with a classical Monte Carlo", "program": "The DFT code and UppASD 6.0.2", "known_error": "Our tests had too few crystals with such spins to give its error."}, "notes": ["These values belong to the calculated collinear order, which may well not be the real one, and another order would have others.", "The couplings are from the energies of collinear orders, with the relaxed crystal held. 15 runs were made, in cells of up to 36 atoms. The k-meshes have 24 to 48 points.", "The Curie–Weiss temperature is much rougher than an ordering temperature, and can have the wrong sign where couplings compete.", "With the same couplings, quantum spins S would have mean-field and Curie–Weiss temperatures (S + 1)/S times as large as these classical ones.", "With a U the couplings and magnons may still be too strong. Classical spins order too low, which can hide that in the temperature.", "The remaining notes are on the crystal's structure and ground state.", "In our tests on five chlorides and bromides, the gap in r²SCAN with a U was up to 1.5 eV too narrow. We have tested no fluoride, whose gap may be several eV too narrow.", "r²SCAN+U can choose the wrong magnetic order, or give one to a crystal that really has none.", "Where Cu is beyond divalent, the gap and the moments can be false: r²SCAN with a U gave both to LaCuO₃, whose films are paramagnetic metals (Wang et al., arXiv:2504.07369, 2025).", "With a U, an order of the d orbitals can distort a crystal far more than it really does."], "caution": "Some of these results are doubtful; see the notes after them.", "structure": {"cell": {"a": 5.145, "b": 9.208, "c": 10.294, "beta": 90.77}, "sites": [["Ag", "4a", 0, 0, 0], ["Cu", "4e", 0, 0.3303, 0.25], ["Ga", "4e", 0, 0.6633, 0.25], ["F", "8f", 0.1371, 0.4872, 0.6482], ["F", "8f", 0.1838, 0.1886, 0.653], ["F", "8f", 0.2052, 0.181, 0.1409]], "relaxed_in": "r²SCAN+U (U = 3 eV on Cu)", "starting_structure": "a calculated one from the Alexandria database"}, "values": {"neel_temperature_K": null}, "ground_state": {"method": "r²SCAN+U", "program": "dft", "energy_above_hull_meV_per_atom": 30, "magnetic_order": "antiferromagnetic", "kind_of_order_is_decided_in_this_method": false}, "notes_on_the_results": {"notes": ["Without a U, this fit gave KCuF₃ five times its measured temperature, so with spins on Cu none of the figures below is given as a value.", "They are fitted to E = −Σ J e·e over pairs of unit vectors, so a positive J favours parallel spins. There are 6 couplings, out to 7.9 Å, which take in those of longer bonds. The fit misses the energies by 0.00 meV per spin, where those energies span 0.23 meV per spin. The spins are Cu 1.0 μB, by the orders' net moments.", "The chief couplings in meV, each with the first atom's number of such neighbours and how their spins lie: Cu–Cu −0.08 (2 at 5.14 Å, parallel), +0.02 (4 at 5.27 Å, parallel), −0.04 (2 at 5.91 Å, opposed), −0.02 (2 at 5.97 Å, opposed), −0.01 (2 at 6.02 Å, opposed), −0.02 (2 at 7.87 Å, opposed).", "All of one atom's couplings add up to: Cu +0.10 meV. In such a sum each counts as positive where it favours this order. In the model, parallel spins lie 0.17 meV per spin above this order, with the structure held.", "Cooled in UppASD, the model ends in a spiral or canted state, 0.06 meV per spin below this order. That gain is 55.9% of the cooled state's energy. In that state the Cu–Cu pairs at 5.14 Å that are parallel in this order have a mean cosine of −0.81, and the Cu–Cu pairs at 5.97 Å that are opposed in this order have a mean cosine of +0.91.", "In a classical Monte Carlo (UppASD) the cooled state orders at 0.39 K, against 0.84 K in mean field. That state isn't the collinear order that was calculated. The Curie–Weiss temperature is −0.96 K.", "The remaining notes are on the crystal's structure and ground state.", "The crystal's relaxation began in space group P-31c with 18 atoms in the primitive cell, and didn't keep that symmetry.", "The magnetic order is undecided, since the lowest states are too close to rank with confidence.", "The gap depends on the order: in r²SCAN+U and on the same k-points, another state, with a net moment of 1.0 μB per formula unit, has a gap that is 0.07 eV narrower."]}, "run_times": {"this_property": ["r²SCAN+U single point, 2 runs (18 atoms, 48 k-points, spin-polarised): 22 to 36 s each on 4 vCPUs (AMD EPYC).", "r²SCAN+U single point, 13 runs (36 atoms, 24 k-points, spin-polarised): 14 to 24 s each on 16 vCPUs (AMD EPYC), summing to 4.5 min.", "UppASD, classical Heisenberg Monte Carlo temperature scan with the model's ground state (2 spins and 14 couplings per cell, supercells of some thousands of spins): 26 s on 16 vCPUs (Intel Xeon).", "Together these used 83 vCPU-minutes."]}}